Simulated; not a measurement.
{"formula": "Ni12CuZn3", "space_group": "P4/mmm", "property": "plasma frequency and Fermi velocity", "method": {"name": "r²SCAN", "program": "The DFT code and BoltzTraP2 26.3.1", "known_error": "In our tests on 28 metals, its plasma frequencies missed the measured ones by 13% in the median and were mostly too high, most of all in the magnets Fe and FeSn, at 1.7 and 2.6 times the measured."}, "notes": ["BoltzTraP2 interpolated the bands from 5103 irreducible k-points. The sums over the Fermi surface are at 300 K, without spin–orbit coupling. The plasma frequency is Drude's, unscreened. All electrons are taken to have one mean free path λ, which isn't calculated. Correlations that make electrons heavier are left out.", "These are the figures of the magnetic order that is given, and can change much with that order.", "The remaining notes are on the crystal's structure and ground state.", "r²SCAN can give a metal moments that are too large, or that the real one lacks, and can choose the wrong order."], "values": {"plasma_frequency_eV": 5.07, "rms_fermi_velocity_1e5_m_per_s": 3.95, "resistivity_times_mean_free_path_1e-16_ohm_m2": 9.01, "lowest_plasma_frequency_eV": 4.9, "highest_plasma_frequency_eV": 5.15, "resistivity_times_mean_free_path_along_best_axis_1e-16_ohm_m2": 8.72, "resistivity_times_mean_free_path_along_worst_axis_1e-16_ohm_m2": 9.66, "spin_polarisation_of_current_percent": 36}, "structure": {"cell": {"a": 3.525, "c": 14.076}, "sites": [["Ni", "1a", 0, 0, 0], ["Ni", "1b", 0, 0, 0.5], ["Ni", "2g", 0, 0, 0.2486], ["Ni", "4i", 0, 0.5, 0.1229], ["Ni", "4i", 0, 0.5, 0.3742], ["Cu", "1c", 0.5, 0.5, 0], ["Zn", "1d", 0.5, 0.5, 0.5], ["Zn", "2h", 0.5, 0.5, 0.2487]], "relaxed_in": "r²SCAN", "starting_structure": "a calculated one from the Alexandria database"}, "ground_state": {"method": "r²SCAN", "program": "dft", "energy_above_hull_meV_per_atom": 31, "magnetic_order": "ferromagnetic"}, "notes_on_the_results": {"notes": ["The plasma frequency is 5.15 eV in the ab plane and 4.90 along c, with a root mean square of 5.07.", "The resistivity times λ is 8.72 × 10⁻¹⁶ Ω m² in the ab plane and 9.66 along c, with a harmonic mean of 9.01.", "The mean plasma frequency is 4.18 eV for the majority spin and 2.87 eV for the minority spin, which add in squares. In these sums the two spins have 0.19 and 0.50 states per eV and atom, with root-mean-square velocities of 6.20 and 2.62 × 10⁵ m/s. With one relaxation time, the current's spin polarisation is 36%, in favour of the majority spin."]}, "run_times": {"this_property": ["r²SCAN single point with band energies, 42 runs (16 atoms, 1,176 k-points, spin-polarised): from 50 s (bands at 154 k-points) to 3.9 min (bands at 283 k-points) on 16 vCPUs, summing to 86 min.", "BoltzTraP2, band interpolation and Boltzmann transport, 5 runs (16 atoms): from 19 s (34 bands, 784 irreducible k-points) to 49 s (34 bands, 1,890 irreducible k-points) on 4 vCPUs (AMD EPYC), summing to 2.2 min.", "BoltzTraP2, band interpolation and Boltzmann transport (16 atoms, 34 bands, 5,103 irreducible k-points): 2.7 min on 32 vCPUs (AMD EPYC).", "Together these used 24 vCPU-hours."]}}